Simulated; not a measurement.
{"formula": "Ba2Sr2Sb2S", "space_group": "I4/mmm", "property": "refractive index and optical absorption", "method": {"name": "r²SCAN+rVV10 by independent particles, moved to HSE06's gap, without excitons, local fields, phonons or spin–orbit coupling", "program": "dft", "known_error": "In our tests on 54 crystals with direct gaps over 1.2 eV, it missed the refractive index measured below the gap by 3% on average, while Abbe numbers were about a quarter too high, and absorption near the edge was often only half the measured."}, "notes": ["If p, d or f levels of Sb form a band edge, spin–orbit coupling mixes them, which can shrink the spread between polarisations.", "The onsets share the error of HSE06's gap. In our tests on 150 semiconductors to which it gave 1 to 4 eV, HSE06 missed the measured gap by 0.3 eV on average, and was up to about 1 eV too narrow in ionic ones.", "Coordinates of k are in the reciprocal axes of the conventional cell.", "The remaining notes are on the crystal's structure and ground state.", "Without spin–orbit coupling, a narrow gap in r²SCAN+rVV10 of a compound of Sb, Te, Hg or Tl can be too wide as well as too narrow.", "With spin–orbit coupling a gap in r²SCAN+rVV10 is usually too narrow, so it needn't be nearer the real one than the gap without."], "caution": "Some of these results are doubtful; see the notes after them.", "values": {"refractive_index_at_long_wavelengths": 2.8, "electronic_permittivity": 7.86, "refractive_index_at_589_nm": 3.55, "refractive_index_at_589_nm_by_polarisation": {"across c": 3.63, "along c": 3.4}, "birefringence_at_long_wavelengths": 0.143, "birefringence_at_589_nm": 0.228, "abbe_number": null, "onset_of_direct_absorption_at_1_per_μm_eV": 1.29, "onset_above_band_gap_eV": 0.13, "onset_of_direct_absorption_at_10_per_μm_eV": 2.06, "direct_absorption_at_589_nm_per_μm": 13, "efficiency_of_an_ideal_solar_cell_0.5_μm_thick_by_direct_absorption_percent": 28.2}, "structure": {"cell": {"a": 5.478, "c": 18.052}, "sites": [["Ba", "4e", 0, 0, 0.1763], ["Sr", "4c", 0, 0.5, 0], ["Sb", "4e", 0, 0, 0.3702], ["S", "2a", 0, 0, 0]], "relaxed_in": "r²SCAN+rVV10", "starting_structure": "a calculated one from the Alexandria database"}, "ground_state": {"method": "r²SCAN+rVV10", "program": "dft", "energy_above_hull_meV_per_atom": 45, "magnetic_order": "none"}, "notes_on_the_results": {"notes": ["Every transition is moved up by 0.25 eV, which makes the least direct gap 1.27 eV, as in HSE06. The band gap in HSE06 is 1.16 eV, and without phonons nothing is absorbed between the two.", "The transition across r²SCAN+rVV10's least direct gap, at the zone-boundary point k = (0, 0, 1), is allowed: its Kane energy 2|p|²/m is 2.45 eV, as a mean over polarisations (3.7 across c and 0.00 along c). That is summed over the 2 transitions within about 0.03 eV of the lowest.", "Some polarisation reaches 1 per μm at 1.28 eV, and at 1.70 eV all of them do, a spread of 0.42 eV. By axis, it is first reached at 1.28 eV across c and 1.70 eV along c.", "Up to 8 eV, the mean ε₂, smoothed, has peaks of 9.6 at 2.9 eV and 10 at 4.2 eV.", "Light of 589 nm lies above the direct gap, so the index there is the real part of a complex one, which we haven't tested and which can change fast with the wavelength. The mean index rises by 0.0141 from 656 to 486 nm, for an Abbe number of 181.0, which doesn't count, since the crystal absorbs at or near those wavelengths.", "Sunlight (AM1.5G) offers 41.8 mA/cm² above the band gap of 1.16 eV, of which a film 500 nm thick on a mirror, with no reflection at its front, absorbs 35.4 by direct transitions. With only the radiative loss of a perfect absorber with that gap, a film's efficiency would be 28.2%.", "Spin–orbit coupling, which is left out, narrows the least direct gap by 0.20 eV, and may move the onsets by as much."]}, "run_times": {"this_property": ["HSE06 single point with band energies (7 atoms, 75 k-points, bands at 4 k-points): 24 s on 16 vCPUs (AMD EPYC).", "r²SCAN+rVV10 single point with independent-particle optics, 2 runs (7 atoms, 147 k-points): 23 s (1 k-point for the optics, 33 empty bands) and 2.0 min (66 empty bands) on 4 vCPUs (AMD EPYC).", "Together these used 16 vCPU-minutes."]}}